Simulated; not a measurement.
{"formula": "RbV3Sb5", "space_group": "P6/mmm", "property": "orbital make-up of the electronic states", "method": {"name": "r²SCAN+rVV10, with Löwdin's projections of the states", "program": "our DFT code", "known_error": "In our tests on 61 crystals, our DFT code and VASP agreed within 0.05 eV on a centre and 1 point on a share nine times in ten, but another choice of orbitals often changes a share by 10 to 60% of itself, and typically moves a centre by 0.1 eV, or by 0.3 for an early metal's d and 0.7 for a metal's p."}, "notes": ["Our DFT code projects the states on free atoms' orbitals, made orthogonal by Löwdin's method, and our own script averages over energy, so counts and shares are approximate.", "A shell's centre is the mean energy of the middle 80% of its filled states, over all its element's atoms, and its marks are the means around their 10% and 90% points. Its count includes its share of the bonds, so a formally empty shell has one too.", "Energies are from the Fermi level, and states are counted down to −17 eV. A shell may have gaps between its marks, so its centre is a mean and needn't be a level. Weight in a distant band can pull a mark far out, and the centre too.", "Densities of states are of both spins, and are converged to about 5%, except beside narrow peaks and in dips. Those at the Fermi level are averaged over about 0.1 eV, so beside a steep edge they take in its tail.", "The empty d shell of Rb isn't projected on, though those of Ca, Sr and Ba are. So the other atoms' figures take in part of that weight, and can read up to about a fifth higher than they would beside one of those three.", "The rest of the states lies in shells that aren't named, such as most elements' outer s, or in no orbital, as between the atoms. Most metals' empty p shells aren't projected on, so their neighbours' counts and shares take in part of that weight.", "These states are calculated without spin–orbit coupling, which would split Rb 4p and Sb 5p.", "The remaining notes are on the crystal's structure and ground state.", "A non-collinear magnetic order, of which none was calculated, may be lower.", "r²SCAN+rVV10 can give a metal moments that are too large, or that the real one lacks, and can choose the wrong order."], "caution": "The crystal's structure or ground state is in some doubt; see the notes after the results.", "values": {"filled_shells": {"Rb 4p": {"electrons_per_atom": 6.0, "centre_eV": -12.59, "lower_mark_eV": -12.7, "upper_mark_eV": -12.5}, "V 3d": {"electrons_per_atom": 4.0, "centre_eV": -1.96, "lower_mark_eV": -4.5, "upper_mark_eV": -0.6}, "Sb 5s": {"electrons_per_atom": 1.7, "centre_eV": -9.64, "lower_mark_eV": -11.3, "upper_mark_eV": -4.9}, "Sb 5p": {"electrons_per_atom": 3.5, "centre_eV": -3.26, "lower_mark_eV": -6.1, "upper_mark_eV": -1.2}}, "states_at_the_fermi_level_per_eV_per_atom": 0.33, "mean_states_per_eV_per_atom_in_ranges_from_the_fermi_level": {"−1.5 to 0 eV": 0.59, "−0.3 to 0 eV": 0.32, "0 to 0.3 eV": 0.38, "0 to 1.5 eV": 0.89}, "shares_at_the_fermi_level_percent": {"V 3d": 60, "Sb 5p": 34, "Sb 5s": 2, "the rest": 4}, "states_at_the_fermi_level_per_eV_per_atom_of_its_element": {"V 3d": 0.58, "Sb 5s": 0.014, "Sb 5p": 0.2}}, "structure": {"cell": {"a": 5.456, "c": 9.201}, "sites": [["Rb", "1a", 0, 0, 0], ["V", "3g", 0.5, 0, 0.5], ["Sb", "1b", 0, 0, 0.5], ["Sb", "4h", "1/3", "2/3", 0.2519]], "relaxed_in": "r²SCAN+rVV10", "starting_structure": "a calculated one from the Open Quantum Materials Database"}, "ground_state": {"method": "r²SCAN+rVV10", "program": "our DFT code", "energy_above_hull_meV_per_atom": 6, "magnetic_order": "ferrimagnetic", "kind_of_order_is_decided_in_this_method": false}, "notes_on_the_results": {"notes": ["Within 1.5 eV of the Fermi level the density of states, per eV and atom and averaged over about 0.1 eV, is highest (1.41) at +1.45 eV. Within 1.5 eV of the Fermi level it is lowest (0.31) at −0.20 eV.", "The remaining notes are on the crystal's structure and ground state.", "The magnetic order is undecided, since most of the net moment is that of V spins, alone or in chains or layers, on which the other spins' couplings largely cancel, and no order was obtained that differs only in that these alternate.", "In its magnetic order, a distortion strains the crystal by up to 0.5% and shifts atoms by up to 0.01 Å, which is averaged out in the structure that is given."]}, "run_times": {"this_property": ["Our DFT code, r²SCAN+rVV10 single point with density of states (9 atoms, 256 k-points, 1,372-point k-mesh for the density of states, spin-polarised): 38 s on 16 vCPUs (AMD EPYC)."]}}